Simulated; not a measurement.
{"material": "Pm-3m VTc(110) on P4/mmm NbIr(110)", "family": "joints between two conductors", "design": {"substrate": "NbIr", "film": "VTc", "fit": 1}, "method": "One abrupt interface between two stoichiometric slabs in vacuum, at 0 K, with the film strained to the substrate. Indices are on the axes of each space group's standard setting. Each crystal was relaxed beforehand in r²SCAN+rVV10 in VASP. The learned potential PET-MAD ranked its faces and endings, and with D3 chose the arrangement, and but for magnetic metals and some other magnets set the film's thinning and inner displacements and each slab's far face, which DFT holds as they are. r²SCAN+rVV10 in our DFT code (PAW, 480 eV, dipole correction) relaxed up to 6 Å on each side of the interface, and the same atoms of each slab alone, for up to three pairs of endings. The values are those of the pair with the highest work of separation less the cost of its two cuts, which is the potential's less what the bare slabs gain in DFT.", "check_against_measurements": {"summary": "The works were compared with published values for 30 pairs. The 6 pairs of solid elements, whose values rest on estimated surface energies, were 0.27 J/m² off (root mean square), but the 24 of a metal on a carbide, nitride or boride, mostly measured as liquid drops and then raised by 28% (the median by which the solid metals' calculated surface energies exceed their liquids' measured surface tensions), were 1.3 J/m² too high on average, and their differences hardly beat predicting none (1.15 against 1.26 J/m²). The work functions of 41 faces, nearly all of elements, were 0.31 eV off, and 0.11 eV too low on average. Works between other compounds, and the distance, are unchecked. About a fifth of the library was added after this comparison: most of its magnets, ordered alloys and semimetals, every crystal of over 24 atoms, and those with Pr, Nd or a noble gas.", "properties": {"work of separation": {"bar": "missed, with an error in a change of 1.18 J/m², against a bar of 0.45 and 1.44 for predicting no change", "least_change_taken_as_resolved": "1.45 J/m²"}, "contact potential": {"bar": "missed, with an error in a change of 0.41 eV, against a bar of 0.30 and 0.82 for predicting no change", "least_change_taken_as_resolved": "0.45 eV"}}}, "warnings": ["Nothing tests whether the two crystals would react, or whether this interface could be grown. Other faces, endings or oxygen contents can give very different values."], "substrate": {"formula": "NbIr", "space_group": "P4/mmm", "lattice_lengths_A": [2.853, 2.853, 3.857], "face": "(110)", "cells_in_the_ending": 1, "outer_planes_before_relaxing": "NbIr, NbIr at 2.0 Å", "bare_work_function_eV": 4.59}, "film": {"formula": "VTc", "space_group": "Pm-3m", "lattice_lengths_A": [3.003, 3.003, 3.003], "face": "(110)", "cells_in_the_ending": 1, "outer_planes_before_relaxing": "VTc, VTc at 2.1 Å", "note": "The lattice lengths are the unstrained crystal's, and the bare levels the strained film's.", "bare_work_function_eV": 4.77}, "fit": "6 cells of VTc(110) on 5 of NbIr(110), with [1-10] along [1-1-2], in 77.8 Å² and 132 atoms; the film is strained by +3.3% and −1.6% in the plane and −0.9% along its normal", "values": {"work_of_separation_J_per_m2": 5.48, "shortest_distance_across_A": 2.44, "contact_potential_eV": 0.18}, "standard_errors": {}, "definitions": {"work_of_separation_J_per_m2": "The energy to part the interface into two relaxed slabs, with the film still strained.", "shortest_distance_across_A": "The shortest distance between an atom of the substrate and one of the film.", "contact_potential_eV": "The film's work function less the substrate's, on the bare faces that join."}, "search": ["the learned potential PET-MAD, with D3's dispersion, relaxed 32 placings, and has a work of separation of 5.71 J/m² for this one", "NbIr ends, before relaxing and in one cell of its face, in NbIr, NbIr at 2.0 Å", "VTc ends, before relaxing and in one cell of its face, in VTc, VTc at 2.1 Å", "NbIr's (110) is (100) on the fcc-like axes that are often used for it"], "other_endings": [], "bonding": "shortest distance across 2.44 Å (V–Nb, the film's atom first); contacts within 1.17 times their covalent radii and 0.7 Å of both atoms' shortest: V–Nb 9.0 per nm² at 2.44–3.31 Å, V–Ir 7.7 per nm² at 2.46–2.78 Å, Tc–Nb 10.3 per nm² at 2.48–3.29 Å, Tc–Ir 10.3 per nm² at 2.57–3.08 Å", "structure": {"cell_A": [[-7.714, 4.035, 0.0], [-3.857, -8.069, 0.0], [0.0, 0.0, 35.84]], "symbols": "Nb Ir Nb Ir Nb Ir Nb Ir Nb Ir Nb Ir Nb Ir Nb Ir Nb Ir Nb Ir Nb Ir Nb Ir Nb Ir Nb Ir Nb Ir Nb Ir Nb Ir Nb Ir Nb Ir Nb Ir Nb Ir Nb Ir Nb Ir Nb Ir Nb Ir Nb Ir Nb Ir Nb Ir Nb Ir Nb Ir V Tc V Tc V Tc V Tc V Tc V Tc V Tc V Tc V Tc V Tc V Tc V Tc V Tc V Tc V Tc V Tc V Tc V Tc V Tc V Tc V Tc V Tc V Tc V Tc V Tc V Tc V Tc V Tc V Tc V Tc V Tc V Tc V Tc V Tc V Tc V Tc", "substrate_atoms": 60, "positions_from_the_learned_potential_A": [[-7.71, -2.01, 6.55], [-5.78, -4.03, 6.65], [-7.71, -4.03, 8.59], [-5.79, -2.02, 8.58], [-7.72, -2.01, 10.61], [-5.79, -4.03, 10.62], [-7.73, -4.04, 12.68], [-5.78, -2.02, 12.62], [-7.68, -1.98, 14.66], [-5.75, -4.02, 14.65], [-7.61, -3.68, 16.75], [-5.42, -2.05, 16.61], [-7.71, 2.02, 6.55], [-5.78, 0.0, 6.65], [-7.71, 0.0, 8.59], [-5.79, 2.02, 8.58], [-7.72, 2.02, 10.61], [-5.79, 0.0, 10.62], [-7.7, -0.0, 12.66], [-5.81, 2.02, 12.68], [-7.73, 1.97, 14.75], [-5.72, 0.01, 14.68], [-7.6, -0.34, 16.76], [-5.93, 2.04, 16.74], [-3.85, -2.01, 6.55], [-1.93, -4.03, 6.65], [-3.86, -4.03, 8.59], [-1.93, -2.02, 8.58], [-3.86, -2.01, 10.61], [-1.93, -4.03, 10.62], [-3.84, -4.07, 12.59], [-1.9, -2.01, 12.64], [-3.8, -2.0, 14.49], [-9.65, -0.03, 14.68], [-3.78, -4.15, 16.64], [-2.06, -2.06, 16.64], [-7.71, -6.05, 6.55], [-1.93, 0.0, 6.65], [-3.86, 0.0, 8.59], [-5.79, -6.05, 8.58], [-7.72, -6.05, 10.61], [-1.93, 0.0, 10.62], [-3.87, 0.06, 12.59], [-5.82, -6.05, 12.65], [-7.76, -5.94, 14.74], [-1.99, 0.03, 14.68], [-3.83, 0.15, 16.72], [-5.82, -5.91, 16.77], [-3.85, -6.05, 6.55], [-9.64, -4.03, 6.65], [-3.86, -8.07, 8.59], [-9.65, -2.02, 8.58], [-3.86, -6.05, 10.61], [-9.65, -4.03, 10.62], [-7.71, 4.02, 12.65], [-9.63, -2.03, 12.64], [-3.89, -6.11, 14.57], [-9.68, -4.04, 14.75], [-0.24, 0.04, 16.75], [-9.75, -2.05, 16.69], [-0.51, 0.12, 29.29], [-6.93, 1.8, 29.27], [-6.29, 3.15, 27.29], [-1.15, -1.22, 27.27], [-0.51, 0.12, 25.18], [-6.93, 1.8, 25.18], [-6.29, 3.16, 23.11], [-1.15, -1.22, 23.12], [-0.48, 0.15, 21.03], [-6.93, 1.85, 21.05], [-6.23, 3.24, 18.92], [-1.13, -1.17, 18.97], [-4.36, 2.14, 29.29], [-3.08, -0.21, 29.27], [-2.43, 1.14, 27.29], [-5.01, 0.8, 27.27], [-4.36, 2.14, 25.18], [-3.08, -0.21, 25.18], [-2.43, 1.13, 23.11], [-5.0, 0.79, 23.11], [-4.38, 2.11, 21.04], [-3.07, -0.26, 21.04], [-2.42, 1.05, 19.0], [-4.98, 0.73, 19.02], [-1.79, -2.57, 29.29], [-8.22, -0.89, 29.27], [-7.58, 0.46, 27.29], [-2.43, -3.91, 27.27], [-1.79, -2.57, 25.18], [-8.22, -0.89, 25.18], [-7.58, 0.46, 23.11], [-2.44, -3.9, 23.09], [-1.8, -2.55, 21.02], [-8.23, -0.85, 21.05], [-7.52, 0.61, 19.02], [-2.34, -3.87, 18.85], [-5.65, -0.55, 29.29], [-4.36, -2.9, 29.27], [-3.72, -1.55, 27.29], [-6.29, -1.89, 27.27], [-5.65, -0.55, 25.18], [-4.36, -2.9, 25.18], [-3.72, -1.56, 23.1], [-6.29, -1.9, 23.1], [-5.64, -0.57, 21.03], [-4.35, -2.92, 20.97], [-3.75, -1.65, 18.84], [-6.38, -1.89, 18.98], [-3.08, -5.26, 29.29], [-9.5, -3.58, 29.27], [-8.86, -2.23, 27.29], [-3.72, -6.6, 27.27], [-3.08, -5.26, 25.18], [-9.5, -3.58, 25.18], [-8.86, -2.23, 23.11], [-3.72, -6.59, 23.1], [-3.09, -5.24, 20.99], [-9.51, -3.54, 21.02], [-8.81, -2.15, 18.98], [-3.73, -6.49, 18.87], [-6.93, -3.24, 29.29], [-5.65, -5.59, 29.27], [-5.01, -4.24, 27.29], [-7.58, -4.58, 27.27], [-6.93, -3.24, 25.18], [-5.65, -5.59, 25.18], [-5.01, -4.25, 23.11], [-7.58, -4.59, 23.11], [-6.95, -3.25, 21.02], [-5.64, -5.61, 21.03], [-5.13, -4.25, 18.91], [-7.58, -4.71, 18.99]], "relaxed_positions_A": [[-7.71, -2.01, 6.55], [-5.78, -4.03, 6.65], [-7.71, -4.03, 8.59], [-5.79, -2.02, 8.58], [-7.72, -2.01, 10.61], [-5.79, -4.03, 10.62], [-7.73, -4.05, 12.69], [-5.79, -2.01, 12.61], [-7.67, -1.94, 14.65], [-5.74, -3.99, 14.66], [-7.56, -3.72, 16.75], [-5.38, -1.99, 16.64], [-7.71, 2.02, 6.55], [-5.78, 0.0, 6.65], [-7.71, 0.0, 8.59], [-5.79, 2.02, 8.58], [-7.72, 2.02, 10.61], [-5.79, 0.0, 10.62], [-7.7, 0.01, 12.68], [-5.82, 2.03, 12.67], [-7.74, 1.96, 14.77], [-5.72, 0.01, 14.67], [-7.6, -0.32, 16.8], [-5.88, 2.05, 16.73], [-3.85, -2.01, 6.55], [-1.93, -4.03, 6.65], [-3.86, -4.03, 8.59], [-1.93, -2.02, 8.58], [-3.86, -2.01, 10.61], [-1.93, -4.03, 10.62], [-3.84, -4.07, 12.57], [-1.88, -2.01, 12.64], [-3.81, -2.01, 14.42], [-9.65, -0.01, 14.68], [-3.81, -4.19, 16.61], [-2.2, -2.02, 16.66], [-7.71, -6.05, 6.55], [-1.93, 0.0, 6.65], [-3.86, 0.0, 8.59], [-5.79, -6.05, 8.58], [-7.72, -6.05, 10.61], [-1.93, 0.0, 10.62], [-3.86, 0.06, 12.58], [-5.81, -6.04, 12.64], [-7.75, -5.93, 14.67], [-1.96, 0.02, 14.68], [-3.81, 0.19, 16.64], [-5.83, -5.94, 16.75], [-3.85, -6.05, 6.55], [-9.64, -4.03, 6.65], [-3.86, -8.07, 8.59], [-9.65, -2.02, 8.58], [-3.86, -6.05, 10.61], [-9.65, -4.03, 10.62], [-7.7, 4.05, 12.66], [-9.62, -2.02, 12.65], [-3.89, -6.11, 14.55], [-9.66, -4.03, 14.75], [-0.19, -0.04, 16.74], [-9.73, -2.06, 16.68], [-0.53, 0.03, 29.34], [-6.96, 1.71, 29.31], [-6.31, 3.06, 27.34], [-1.17, -1.31, 27.31], [-0.53, 0.03, 25.23], [-6.96, 1.71, 25.23], [-6.31, 3.07, 23.14], [-1.17, -1.31, 23.13], [-0.51, 0.05, 21.04], [-6.95, 1.75, 21.07], [-6.3, 3.11, 18.95], [-1.16, -1.29, 18.95], [-4.39, 2.05, 29.34], [-3.1, -0.3, 29.31], [-2.46, 1.04, 27.34], [-5.03, 0.71, 27.31], [-4.39, 2.05, 25.23], [-3.1, -0.3, 25.23], [-2.45, 1.04, 23.13], [-5.03, 0.69, 23.13], [-4.39, 2.01, 21.05], [-3.09, -0.35, 21.03], [-2.42, 0.93, 18.98], [-5.03, 0.57, 18.94], [-1.81, -2.66, 29.34], [-8.24, -0.98, 29.31], [-7.6, 0.37, 27.34], [-2.46, -4.0, 27.31], [-1.81, -2.66, 25.23], [-8.24, -0.98, 25.23], [-7.6, 0.37, 23.14], [-2.47, -4.0, 23.12], [-1.84, -2.64, 21.06], [-8.25, -0.95, 21.06], [-7.57, 0.5, 19.1], [-2.41, -3.97, 18.87], [-5.67, -0.64, 29.34], [-4.38, -2.99, 29.31], [-3.74, -1.64, 27.34], [-6.31, -1.98, 27.31], [-5.67, -0.64, 25.23], [-4.38, -2.99, 25.23], [-3.74, -1.65, 23.13], [-6.32, -2.0, 23.13], [-5.67, -0.68, 21.04], [-4.39, -3.01, 20.99], [-3.77, -1.76, 18.85], [-6.43, -2.05, 18.99], [-3.1, -5.35, 29.34], [-9.53, -3.67, 29.31], [-8.88, -2.32, 27.34], [-3.74, -6.69, 27.31], [-3.1, -5.35, 25.23], [-9.53, -3.67, 25.23], [-8.89, -2.32, 23.13], [-3.74, -6.69, 23.12], [-3.11, -5.34, 21.02], [-9.53, -3.64, 21.02], [-8.86, -2.24, 18.96], [-3.74, -6.59, 18.86], [-6.96, -3.33, 29.34], [-5.67, -5.68, 29.31], [-5.03, -4.33, 27.34], [-7.6, -4.67, 27.31], [-6.96, -3.33, 25.23], [-5.67, -5.68, 25.23], [-5.03, -4.34, 23.13], [-7.6, -4.69, 23.13], [-6.97, -3.35, 21.03], [-5.67, -5.71, 21.02], [-5.15, -4.35, 18.94], [-7.66, -4.86, 18.96]], "largest_force_eV_per_A": 0.042}, "run_times": ["structure search with the learned potential PET-MAD and D3 (132 atoms): 223 s on 16 vCPUs (AMD EPYC).", "r²SCAN+rVV10 relaxation of a slab in our DFT code, 3 runs (60 to 132 atoms): 41 to 699 s each on 16 vCPUs (AMD EPYC, Intel Xeon).", "r²SCAN+rVV10 single point of a slab in our DFT code, 3 runs (60 to 132 atoms): 43 to 362 s each on 16 vCPUs (AMD EPYC, Intel Xeon)."]}